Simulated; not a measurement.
{"formula": "Ag2CuAsO4", "space_group": "P1", "property": "self-trapping of a carrier as a small polaron", "of": {"carrier": "electron"}, "method": {"name": "r²SCAN supercell at one k-point, searched from several distortions in PBEsol, with the carrier's self-interaction avoided by taking its energy from an orbital of the distorted, neutral cell and its forces from a run with a twentieth of it", "program": "VASP 6.6.1, with our DFT code for the permittivities", "known_error": "In 34 cases in oxides and halides, of which only three were free holes, it agreed with measurement on whether a carrier traps itself."}, "notes": ["A starting distortion around a single atom was calculated for Cu and Ag, and for no other element.", "Only a few of the crystal's bonds and sites were distorted, so a trap elsewhere isn't ruled out.", "The remaining notes are on the crystal's structure and ground state.", "r²SCAN binds monovalent Cu in oxides too weakly against divalent Cu and the metal, by about 0.1 eV for each Cu atom in our test against measurement. So it makes Cu₂O unstable against CuO and Cu, though the real one is stable.", "r²SCAN puts Cu's and Ag's filled d levels too high, so such a compound's gap is typically 0.8 to 1.5 eV too narrow, and can close."], "structure": {"cell": {"a": 4.998, "b": 5.058, "c": 5.294, "alpha": 63.7, "beta": 64.95, "gamma": 85.22}, "sites": [["Ag", "1a", 0, 0, 0], ["Ag", "1a", 0.1661, 0.7502, 0.5344], ["Cu", "1a", 0.3814, 0.6061, 0.9755], ["As", "1a", 0.7407, 0.3126, 0.4837], ["O", "1a", 0.0924, 0.2628, 0.2618], ["O", "1a", 0.5272, 0.9908, 0.6308], ["O", "1a", 0.6147, 0.5976, 0.2576], ["O", "1a", 0.753, 0.3794, 0.7667]], "relaxed_in": "r²SCAN", "starting_structure": "a calculated one from the Alexandria database"}, "values": {"trapping_energy_eV": 0.0}, "ground_state": {"method": "r²SCAN", "program": "our DFT code", "energy_above_hull_meV_per_atom": 71, "magnetic_order": "none"}, "notes_on_the_results": {"notes": ["The supercell has 64 atoms, and its images lie 10.1 Å apart. In that cell, at one mean-value k-point, away from Γ, VASP relaxed three starting distortions with PBEsol, in which none bound the electron, and then the likeliest of them with r²SCAN. In r²SCAN, at that k-point, the undistorted cell's lowest empty orbital is 47% on Cu, 29% on O and 20% on Ag, counting only what lies within spheres about the atoms, which would miss much of it if it is s-like.", "No self-trapped electron was found. From the likeliest starting structure it spread too far to count as localised in both functionals, even when the forces that it exerts on the atoms were artificially increased. So the trapping energy is given as 0. A large polaron, wider than the cell, isn't ruled out."]}, "run_times": {"this_property": ["Our DFT code, r²SCAN single point (8 atoms, 100 k-points): 7 s on 4 vCPUs (Intel Xeon 6975P-C).", "Our DFT code, r²SCAN DFPT Γ-point phonons, permittivity and Born charges with their ground state (8 atoms, 216 k-points, further k-points of its own for the field's response): 1.9 min on 16 vCPUs (AMD EPYC)."]}}